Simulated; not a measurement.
{"formula": "C6H14N4O2", "space_group": "C2/c", "property": "refractive index and optical absorption", "method": {"name": "r²SCAN+rVV10 by independent particles, moved to HSE06's gap, without excitons, local fields, phonons or spin–orbit coupling", "program": "dft", "known_error": "In our tests on three crystals of molecules or rare-gas atoms the refractive index was 6 to 9% too high, partly because their relaxed cells are denser than the measured ones."}, "notes": ["Local fields, which are strong in a molecule or a molecular ion, would lower the index most along its bonds, and can halve the birefringence, though they hardly changed a carbonate's.", "The onsets rest on HSE06's gap, which is too narrow in such crystals, and leave out excitons, which lower a real edge and so take back much of that error, or reverse it. In our two tests, that gap lay 0.3 and 0.4 eV above the measured edge of absorption.", "Coordinates of k are in the reciprocal axes of the conventional cell.", "The remaining notes are on the crystal's structure and ground state.", "In a crystal of molecules, the gap in r²SCAN+rVV10 was typically 35 to 45% narrower than by G₀W₀ in our tests."], "caution": "The crystal's structure or ground state is in some doubt; see the notes after the results.", "values": {"refractive_index_at_long_wavelengths": 1.62, "electronic_permittivity": 2.64, "refractive_index_at_589_nm": 1.64, "refractive_index_at_589_nm_by_polarisation": {"nearly perpendicular to the bc plane": 1.56, "along b": 1.67, "at 5° from c": 1.69}, "birefringence_at_long_wavelengths": 0.132, "birefringence_at_589_nm": 0.138, "abbe_number": 56, "onset_of_direct_absorption_at_1_per_μm_eV": 6.82, "onset_above_band_gap_eV": 0.13, "onset_of_direct_absorption_at_10_per_μm_eV": 6.94, "direct_absorption_at_589_nm_per_μm": 0, "efficiency_of_an_ideal_solar_cell_0.5_μm_thick_by_direct_absorption_percent": 0.0}, "structure": {"cell": {"a": 12.161, "b": 7.361, "c": 9.122, "beta": 103.33}, "sites": [["C", "8f", 0.0206, 0.0781, 0.0538], ["C", "8f", 0.0796, 0.2227, 0.9814], ["C", "8f", 0.1624, 0.476, 0.5446], ["H", "8f", 0.022, 0.2752, 0.88], ["H", "8f", 0.0511, 0.1398, 0.4106], ["H", "8f", 0.0791, 0.0262, 0.1552], ["H", "8f", 0.1086, 0.361, 0.1937], ["H", "8f", 0.1522, 0.1627, 0.9467], ["H", "8f", 0.1938, 0.3779, 0.7594], ["H", "8f", 0.2384, 0.2379, 0.6259], ["O", "8f", 0.1732, 0.455, 0.4118], ["N", "8f", 0.1166, 0.3709, 0.086], ["N", "8f", 0.1956, 0.3483, 0.6513]], "relaxed_in": "r²SCAN+rVV10", "starting_structure": "a measured one from the Crystallography Open Database"}, "ground_state": {"method": "r²SCAN+rVV10", "program": "dft", "energy_above_hull_meV_per_atom": 60, "magnetic_order": "none"}, "notes_on_the_results": {"notes": ["Every transition is moved up by 1.08 eV, which makes the least direct gap 6.82 eV, as in HSE06. The band gap in HSE06 is 6.69 eV, and without phonons nothing is absorbed between the two.", "The transition across r²SCAN+rVV10's least direct gap, at a point near k = (0.78, 0.17, 0.22), is weak: its Kane energy 2|p|²/m is 0.19 eV, as a mean over polarisations. The first transition at that point whose mean Kane energy is 1 eV or more lies 0.44 eV higher.", "Some polarisation reaches 1 per μm at 6.82 eV, and at 6.96 eV all of them do, a spread of 0.14 eV. The first polarisation lies along b and the last at 10° from c, 90° apart.", "Up to 14 eV, the mean ε₂, smoothed by 0.1 eV, has peaks of 2.1 at 7.3 eV and 2.7 at 7.9 eV.", "The remaining notes are on the crystal's structure and ground state.", "Its volume ends 7% smaller and its cell's a ends 7% shorter than in the measured structure from which it began. The calculation leaves out thermal and zero-point expansion."]}, "run_times": {"this_property": ["HSE06 single point with band energies (52 atoms, 18 k-points, bands at 7 k-points): 22 s on 16 vCPUs (AMD EPYC).", "r²SCAN+rVV10 single point with independent-particle optics (52 atoms, 48 k-points, 185 bands, k·p interpolation between the k-points): 18 s on 16 vCPUs (AMD EPYC).", "r²SCAN+rVV10 single point with independent-particle optics (52 atoms, 48 k-points, 1 k-point for the optics, 82 empty bands): 13 s on 16 vCPUs (AMD EPYC).", "Together these used 14 vCPU-minutes."]}}